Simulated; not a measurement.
{"material": "R-3c LaAlO₃(11-20), distorted by relaxation, on Fm-3m TiN(100)", "what": "A dielectric film's permittivity, and the inverse capacitance of its ideal interface, calculated in r²SCAN+rVV10", "check_against_measurements": "The interface capacitance from this method failed its check against measurements, so it is only an ideal, abrupt interface's and shouldn't be taken for a real device's. On six measured capacitors it did worse than guessing, being about 60 m²/F too low for two of amorphous Al₂O₃, for which sapphire stood in, and from 7 too low to 9 too high for the others. The permittivities were far better than guessing, but also missed the bars that were set beforehand: the static one through a few crystals with soft modes, and the electronic one narrowly.", "cell": {"method": "Both lattices are from r²SCAN+rVV10 in VASP, and the electrode is strained to fit the film. This is the pair's smallest fit, whose faces needn't be those that would grow. The learned potential PET-MAD, with D3's dispersion, relaxed 30 placings and chose the endings and how the two lie. r²SCAN+rVV10 in our DFT code then relaxed the stack to 0.01 eV/Å, within any symmetry that it nearly had, and with the electrode's last 3 Å held where that potential left it. The DFT runs have no spin. It wasn't searched for unstable modes, and nothing tests whether the two would react.", "film": {"bulk_lattice_lengths_A": [5.35, 5.35, 13.066], "atoms": 160, "thickness_between_outer_atoms_A": 20.8, "plane_at_the_interface_before_relaxing": "4 O"}, "electrode": {"bulk_lattice_lengths_A": [4.233, 4.233, 4.233], "atoms": 90, "thickness_between_outer_atoms_A": 8.6, "plane_at_the_interface_before_relaxing": "9 Ti and 9 N", "strain_in_the_plane": "+2.9% and −2.7%"}, "shortest_distance_across": "2.01 Å, from the electrode's Ti to the film's O"}, "warnings": ["Some of these results are doubtful; see the notes after them."], "definitions": "The permittivity is along the film's normal. For a film of thickness t, 1/C per area is t/(ε ε₀) plus this one interface's inverse capacitance, and a capacitor's other interface adds its own. t counts from where the film would begin if all its atoms had the density of its middle, and each Å by which that plane is moved into the film adds 11.29/ε m²/F. A negative value only means that the film acts thinner than t. The added oxide thickness is the same quantity in Å of SiO₂. The electrode's imperfect screening is included. A small part of that, the Fermi level's rise within its bands, was worked out from its levels outside the program. Here t counts from 1.56 Å above the electrode's highest atom. Our DFT code's own output counts t from the input's dielectric_boundary, midway between the two sides, and lacks that small part, so it prints another value.", "with_relaxed_ions": {"method": "r²SCAN+rVV10, on 3×3 k-points with 0.15 eV of Gaussian smearing. A charged sheet over the film draws in 3×10¹² electrons per cm², and the values come from a straight line through the potential's change in the film. The ions relax in its field, at 0 K, with the film free along its normal and in shear but clamped in its plane. Constant forces cancel those that the first relaxation left.", "program": "Our DFT code (PAW, 500 eV)", "known_error": "The permittivity was a median of 4% from measurements at room temperature, on 39 crystals, but four of the five measured above 30 came out 18 to 110% too high. The inverse capacitance failed its check, and in trials on about 40 stacks a thicker film, a tighter relaxation or an electrode's finer k-mesh moved it by up to 0.8 m²/F, but for one that then fell into another structure.", "warnings": ["Some of these results are doubtful; see the notes after them."], "errors_from_the_lines_bend_and_any_leak_alone": {"permittivity": 0.3, "inverse_capacitance_m2_per_F": 0.07}, "static_permittivity": 25.6, "inverse_interface_capacitance_m2_per_F": -1.2, "added_oxide_thickness_A": -0.4, "notes_on_the_results": {"warnings": ["The gate stack's results may be inaccurate because the permittivity varies by 1.4% near the middle of the film. Use a thicker film of one material."]}}, "with_frozen_ions": {"method": "r²SCAN+rVV10, on 3×3 k-points with 0.15 eV of Gaussian smearing. A charged sheet over the film draws in 3×10¹² electrons per cm², and the values come from a straight line through the potential's change in the film. The ions are frozen.", "program": "Our DFT code (PAW, 500 eV)", "known_error": "The permittivity was 5% too high on average, against 36 measured crystals. This inverse capacitance wasn't compared with measurements. A k-mesh twice as fine moved it by up to 0.3 m²/F on ten electrodes. VASP repeated it within 0.5 on five of the six stacks that had a value in both codes.", "warnings": ["Some of these results are doubtful; see the notes after them."], "errors_from_the_lines_bend_and_any_leak_alone": {"permittivity": 0.009, "inverse_capacitance_m2_per_F": 0.06}, "electronic_permittivity": 4.47, "inverse_interface_capacitance_m2_per_F": 0.1, "added_oxide_thickness_A": 0.0, "notes_on_the_results": {"warnings": ["The gate stack's results may be far off because 0.4% of the carriers leaked into the film. Try fewer carriers or a smaller smearing width. If the film atoms closest to the channel are conducting, move dielectric_boundary past them."]}}, "bulk_crystal": {"method": "The dielectric response of the film's bulk crystal in r²SCAN+rVV10, along the film's normal, at 0 K and in a fixed cell", "program": "our DFT code", "known_error": "Against measurements, the electronic value was 5% too high on average (41 crystals). The static one was a median of 5% off (43), but up to 60% too high where a mode is soft, and over three times too high in rutile.", "pressure_at_this_lattice_GPa": 0.5, "static_permittivity": 24.9, "electronic_permittivity": 4.45}, "structure": {"about": "As relaxed above. The first 160 atoms are the film's.", "cell_in_the_plane_A": [[5.319, 7.558], [-5.36, 7.558]], "symbols": "O O O La La Al Al O O O O O O La La Al Al O O O O O O La La Al Al O O O O O O La La Al Al O O O O O O La La Al Al O O O O O O La La Al Al O O O O O O La La Al Al O O O O O O La La Al Al O O O O O O La La Al Al O O O O O O La La Al Al O O O O O O La La Al Al O O O O O O La La Al Al O O O O O O La La Al Al O O O O O O La La Al Al O O O O O O La La Al Al O O O O O O La La Al Al O O O Ti N Ti N Ti N Ti N Ti N Ti N Ti N Ti N Ti N Ti N Ti N Ti N Ti N Ti N Ti N Ti N Ti N Ti N Ti N Ti N Ti N Ti N Ti N Ti N Ti N Ti N Ti N Ti N Ti N Ti N Ti N Ti N Ti N Ti N Ti N Ti N Ti N Ti N Ti N Ti N Ti N Ti N Ti N Ti N Ti N", "positions_A": "-1.15 11.40 37.26; 4.19 7.60 37.25; -2.96 9.50 36.42; -0.17 9.50 36.33; -0.18 13.28 36.32; -2.63 11.36 36.18; 2.72 7.64 36.17; 2.47 5.72 36.26; -4.19 7.64 35.08; -1.57 11.27 34.73; 1.17 3.80 35.06; -1.57 7.72 34.71; -0.18 13.28 33.71; 2.55 5.71 33.58; -2.84 9.50 33.54; -5.45 7.60 33.57; -0.12 11.39 33.58; -0.04 9.50 33.46; -1.39 11.45 32.15; 1.30 7.48 32.32; 3.99 7.55 32.12; 1.29 3.96 32.30; -2.85 9.50 31.03; -0.15 9.50 30.88; -0.13 13.28 30.90; 2.57 3.83 30.88; 2.55 7.61 30.88; 2.58 5.72 30.75; -4.20 7.69 29.62; -1.50 11.25 29.51; 1.19 3.76 29.58; -1.53 7.74 29.47; -0.19 13.28 28.36; 2.55 5.72 28.21; -2.82 9.50 28.21; 5.21 7.61 28.21; -0.15 11.39 28.21; -0.10 9.50 28.06; -1.47 11.48 26.85; 1.26 7.48 26.93; 3.93 7.52 26.80; 1.22 3.96 26.88; -2.83 9.50 25.69; -0.16 9.50 25.53; -0.14 13.28 25.53; 2.54 3.83 25.53; 2.53 7.61 25.53; 2.56 5.72 25.37; -4.22 7.71 24.27; -1.50 11.27 24.17; 1.19 3.73 24.21; -1.54 7.73 24.11; -0.18 13.28 23.01; 2.54 5.72 22.84; -2.84 9.50 22.84; 5.21 7.61 22.85; -0.15 11.40 22.86; -0.14 9.50 22.70; -1.46 11.50 21.47; 1.29 7.50 21.61; 3.96 7.51 21.41; 1.25 3.95 21.55; -2.77 9.49 20.31; -0.19 9.51 20.22; -0.16 13.29 20.20; 2.53 3.84 20.15; 2.52 7.64 20.15; 2.53 5.75 19.99; -4.29 7.72 19.06; -1.56 11.32 18.73; 1.10 3.72 18.95; -1.55 7.65 18.66; -0.38 13.34 17.64; 2.47 5.80 17.44; -2.84 9.46 17.41; -5.31 7.60 17.58; -0.12 11.41 17.62; -0.11 1.86 17.17; 1.40 7.73 16.50; 1.59 3.88 16.49; -1.13 3.84 37.26; -1.15 7.60 37.25; 2.38 9.50 36.42; -0.14 1.94 36.33; -0.15 5.72 36.32; -2.61 3.80 36.18; -2.62 7.64 36.17; -2.87 5.72 36.26; 1.15 7.64 35.08; -1.55 3.71 34.73; 1.15 11.36 35.06; 3.77 7.72 34.71; -0.16 5.72 33.71; -2.79 5.71 33.58; 2.50 9.50 33.54; -0.11 7.60 33.57; -0.10 3.83 33.57; -0.02 1.94 33.46; -1.37 3.89 32.15; -4.03 7.48 32.32; -1.35 7.55 32.12; 1.27 11.51 32.30; 2.49 9.50 31.03; -0.13 1.94 30.88; -0.11 5.72 30.90; 2.55 11.39 30.88; -2.79 7.61 30.88; -2.75 5.72 30.75; 1.14 7.69 29.62; -1.48 3.69 29.51; 1.17 11.31 29.58; 3.81 7.74 29.47; -0.17 5.72 28.36; -2.79 5.72 28.21; 2.52 9.50 28.21; -0.13 7.61 28.21; -0.12 3.83 28.21; -0.07 1.94 28.06; -1.45 3.92 26.85; -4.08 7.48 26.93; -1.41 7.52 26.80; 1.20 11.52 26.89; 2.51 9.50 25.69; -0.13 1.95 25.53; -0.12 5.72 25.53; 2.52 11.39 25.53; -2.81 7.61 25.53; -2.78 5.72 25.37; 1.13 7.71 24.26; -1.48 3.71 24.17; 1.17 11.29 24.21; 3.80 7.74 24.12; -0.15 5.72 23.00; -2.79 5.72 22.85; 2.51 9.50 22.86; -0.13 7.61 22.85; -0.12 3.83 22.85; -0.11 1.94 22.69; -1.43 3.94 21.47; -4.04 7.49 21.63; -1.38 7.50 21.41; 1.21 11.51 21.56; 2.54 9.51 20.35; -0.17 1.96 20.18; -0.13 5.71 20.16; 2.51 11.38 20.18; -2.81 7.59 20.16; -2.79 5.70 20.02; 1.04 7.73 19.00; -1.48 3.69 18.70; 1.11 11.25 18.94; 3.74 7.82 18.64; -0.18 5.73 17.43; -2.70 5.59 17.41; 2.51 9.57 17.33; -0.06 7.69 17.55; 0.02 3.76 17.46; -0.38 9.55 17.22; -3.70 7.46 16.56; 1.15 11.65 16.43; 3.14 10.54 6.18; -0.11 3.40 6.00; -0.11 3.40 8.17; 3.14 10.54 8.16; 3.14 10.54 10.27; -0.10 3.41 10.27; -0.09 3.41 12.37; 3.15 10.56 12.38; 3.18 10.58 14.36; -0.11 3.42 14.46; 0.20 1.30 6.18; -3.09 9.28 6.00; -3.09 9.28 8.17; 0.20 1.30 8.16; 0.20 1.31 10.28; -3.09 9.28 10.29; -3.08 9.28 12.43; 0.20 1.31 12.40; 0.16 1.36 14.44; -3.08 9.31 14.57; -2.79 7.18 6.18; -0.71 7.60 6.00; -0.71 7.60 8.17; -2.79 7.18 8.16; -2.78 7.19 10.27; -0.71 7.60 10.29; -0.72 7.61 12.43; -2.79 7.19 12.41; -2.91 7.21 14.50; -0.71 7.60 14.59; -0.41 5.50 6.18; 1.67 5.92 6.00; 1.67 5.92 8.17; -0.41 5.50 8.16; -0.41 5.51 10.28; 1.67 5.92 10.28; 1.67 5.92 12.38; -0.41 5.51 12.40; -0.41 5.53 14.41; 1.69 5.91 14.49; 1.97 3.82 6.18; -1.31 11.80 6.00; -1.32 11.80 8.17; 1.97 3.82 8.16; 1.98 3.82 10.27; -1.31 11.80 10.29; -1.31 11.77 12.42; 1.98 3.82 12.39; 1.93 3.81 14.50; -1.29 11.80 14.61; -1.01 9.70 6.18; 1.06 10.12 6.00; 1.06 10.12 8.17; -1.01 9.70 8.16; -1.01 9.70 10.28; 1.06 10.12 10.28; 1.07 10.09 12.38; -1.01 9.69 12.40; -0.94 9.70 14.43; 1.09 10.05 14.43; 1.36 8.02 6.18; 3.44 8.44 6.00; 3.44 8.44 8.17; 1.36 8.02 8.16; 1.36 8.01 10.26; 3.44 8.44 10.28; 3.43 8.44 12.41; 1.37 8.01 12.38; 1.40 7.96 14.49; 3.46 8.45 14.60; 3.74 6.34 6.18; 0.46 14.32 6.00; 0.46 14.32 8.17; 3.74 6.34 8.16; 3.74 6.34 10.27; 0.46 14.32 10.27; 0.47 14.32 12.36; 3.75 6.33 12.37; 3.80 6.33 14.34; 0.41 14.28 14.42; 0.76 12.22 6.18; -2.48 5.08 6.00; -2.48 5.08 8.17; 0.76 12.22 8.16; 0.76 12.21 10.27; -2.48 5.09 10.29; -2.50 5.12 12.41; 0.76 12.21 12.40; 0.79 12.17 14.52; -2.47 5.13 14.57"}, "notes_on_the_results": {"warnings": ["In the film's middle, bonds have changed by 0.04 Å rms and the spacing by +0.2%. So it is no longer quite the named crystal."]}, "run_times": ["structure search with the learned potential PET-MAD and D3 (250 atoms): 838 s on 16 vCPUs (AMD EPYC).", "r²SCAN+rVV10 relaxation of the stack in our DFT code (250 atoms): 1,508 s on 32 vCPUs (AMD EPYC).", "r²SCAN+rVV10 gating of the stack with frozen ions in our DFT code (250 atoms): 1,062 s on 32 vCPUs (AMD EPYC).", "r²SCAN+rVV10 gating of the stack with relaxed ions in our DFT code (250 atoms): 6,562 s on 60 vCPUs (Intel Xeon).", "r²SCAN+rVV10 dielectric response of the bulk crystal in our DFT code (10 atoms): 48 s on 16 vCPUs (AMD EPYC)."]}